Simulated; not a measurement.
{"formula": "RbHCl2", "space_group": "R-3m", "property": "refractive index and optical absorption", "method": {"name": "r²SCAN+rVV10 by independent particles, moved to HSE06's gap, without excitons, local fields, phonons or spin–orbit coupling", "program": "dft", "known_error": "In our tests on 54 crystals with direct gaps over 1.2 eV, it missed the refractive index measured below the gap by 3% on average, while Abbe numbers were about a quarter too high, and absorption near the edge was often only half the measured."}, "notes": ["The onsets rest on HSE06's gap, which is too narrow in such halides, and leave out excitons, which lower a real edge and so take back part of that error. In our tests on five, that gap lay from 1.5 eV under the measured edge of absorption to 0.3 above it.", "The remaining notes are on the crystal's structure and ground state.", "The gap of a halide in r²SCAN+rVV10 is typically 25 to 35% too narrow, by our tests."], "structure": {"cell": {"a": 5.109, "c": 17.939}, "sites": [["Rb", "3a", 0, 0, 0], ["H", "3b", 0, 0, 0.5], ["Cl", "6c", 0, 0, 0.4135]], "relaxed_in": "r²SCAN+rVV10", "starting_structure": "a calculated one from the Open Quantum Materials Database"}, "values": {"refractive_index_at_long_wavelengths": 1.48, "electronic_permittivity": 2.19, "refractive_index_at_589_nm": 1.49, "refractive_index_at_589_nm_by_polarisation": {"across c": 1.44, "along c": 1.61}, "birefringence_at_long_wavelengths": 0.159, "birefringence_at_589_nm": 0.17, "abbe_number": 47, "onset_of_direct_absorption_at_1_per_μm_eV": 6.63, "onset_above_band_gap_eV": 0.08, "onset_of_direct_absorption_at_10_per_μm_eV": 7.9, "direct_absorption_at_589_nm_per_μm": 0, "efficiency_of_an_ideal_solar_cell_0.5_μm_thick_by_direct_absorption_percent": 0.0}, "ground_state": {"method": "r²SCAN+rVV10", "program": "dft", "energy_above_hull_meV_per_atom": 63, "magnetic_order": "none"}, "notes_on_the_results": {"notes": ["Every transition is moved up by 0.67 eV, which makes the least direct gap 6.55 eV, as in HSE06. That is also its band gap.", "The transition across r²SCAN+rVV10's least direct gap, at Γ, is allowed: its Kane energy 2|p|²/m is 1.56 eV, as a mean over polarisations (0.00 across c and 4.7 along c).", "Some polarisation reaches 1 per μm at 6.57 eV, and at 6.94 eV all of them do, a spread of 0.37 eV. By axis, it is first reached at 6.94 eV across c and 6.57 eV along c.", "Up to 14 eV, the mean ε₂, smoothed by 0.1 eV, has peaks of 5.9 at 8.4 eV and 2.6 at 11.8 eV.", "The remaining notes are on the crystal's structure and ground state.", "The crystal lies 63 meV per atom above another structure of this formula, one from OQMD in space group I4/mcm."]}, "run_times": {"this_property": ["HSE06 single point with band energies (4 atoms, 50 k-points, bands at 3 k-points): 7 s on 16 vCPUs (Intel Xeon).", "r²SCAN+rVV10 single point with independent-particle optics (4 atoms, 196 k-points, 38 bands, k·p interpolation between the k-points): 20 s on 4 vCPUs (Intel Xeon).", "r²SCAN+rVV10 single point with independent-particle optics (4 atoms, 196 k-points, 1 k-point for the optics, 15 empty bands): 13 s on 4 vCPUs (Intel Xeon).", "Together these used 4.1 vCPU-minutes."]}}